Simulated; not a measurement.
{"formula": "MgInAlS4", "space_group": "I-4", "property": "effective masses", "method": {"name": "r²SCAN without spin–orbit coupling or phonons, as the bare bands' conductivity masses, averaged over each edge's carriers at 300 K", "program": "The DFT code and BoltzTraP2 26.3.1", "known_error": "In our tests against HSE06 with spin–orbit coupling, r²SCAN's mean masses were 8% off for the electrons of 12 semiconductors and 13% off for the holes of nine, which were mostly too light."}, "notes": ["A carrier's mass is the harmonic mean over directions.", "The distance to the next band is the least at one k-point, among the states within 0.1 eV of the edge.", "Coordinates of k are in the reciprocal axes of the conventional cell.", "The remaining notes are on the crystal's structure and ground state.", "The gap in r²SCAN is typically 20 to 30% too narrow, by our tests."], "values": {"electron_mass_mₑ": 0.34, "electron_masses_by_direction_mₑ": {"in the ab plane": 0.31, "along c": 0.4}, "electron_density_of_states_mass_mₑ": 0.33, "effective_density_of_conduction_states_at_300_K_per_cm3": 4.7e+18, "conduction_bottom_at": "Γ", "distance_to_the_next_conduction_band_eV": 0.95, "hole_mass_mₑ": 2.6, "hole_masses_by_direction_mₑ": {"in the ab plane": 2.4, "along c": 3.4}, "hole_density_of_states_mass_mₑ": 6.7, "effective_density_of_valence_states_at_300_K_per_cm3": 4.3e+20, "valence_top_at": "near k = (0.51, 0.07, 0.03)", "distance_to_the_next_valence_band_eV": 0.24}, "structure": {"cell": {"a": 5.716, "c": 10.312}, "sites": [["Mg", "2a", 0, 0, 0], ["In", "2b", 0, 0, 0.5], ["Al", "2c", 0, 0.5, 0.25], ["S", "8g", 0.2371, 0.2599, 0.1368]], "relaxed_in": "r²SCAN", "starting_structure": "a calculated one, made by putting other elements into a structure from the Materials Project or the Crystallography Open Database and relaxing it with the learned potential PET-OMat"}, "ground_state": {"method": "r²SCAN", "program": "dft", "energy_above_hull_meV_per_atom": 15, "magnetic_order": "none"}, "run_times": {"this_property": ["r²SCAN single point with band energies, 3 runs (7 atoms, 4×4×4 k-mesh): from 4 s (bands at 1 k-point) to 10 s (bands at 48 k-points) on 4 vCPUs (AMD EPYC), summing to 23 s.", "r²SCAN single point with band energies, 4 runs (7 atoms, 4×4×4 k-mesh): from 8 s to 11 s (both of those: bands at 320 k-points) on 16 vCPUs (AMD EPYC), summing to 39 s.", "BoltzTraP2, band interpolation and Boltzmann transport (7 atoms, 4 bands, 609 irreducible k-points): 28 s on 4 vCPUs (AMD EPYC).", "Together these used 14 vCPU-minutes."]}}